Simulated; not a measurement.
{"formula": "Sr3PtGa2", "space_group": "Pnma", "property": "orbital make-up of the electronic states", "method": {"name": "r²SCAN, with Löwdin's projections of the states", "program": "our DFT code", "known_error": "In our tests on 61 crystals, our DFT code and VASP agreed within 0.05 eV on a centre and 1 point on a share nine times in ten, but another choice of orbitals often changes a share by 10 to 60% of itself, and typically moves a centre by 0.1 eV, or by 0.3 for an early metal's d and 0.7 for a metal's p."}, "notes": ["Our DFT code projects the states on free atoms' orbitals, made orthogonal by Löwdin's method, and our own script averages over energy, so counts and shares are approximate.", "A shell's centre is the mean energy of the middle 80% of its filled states, over all its element's atoms, and its marks are the means around their 10% and 90% points. Its count includes its share of the bonds, so a formally empty shell has one too.", "Energies are from the Fermi level, and states are counted down to −12 eV, or −17 for Ga 4s and Ga 4p. A shell may have gaps between its marks, so its centre is a mean and needn't be a level. Weight in a distant band can pull a mark far out, and the centre too.", "Densities of states are of both spins, and are converged to about 5%, except beside narrow peaks and in dips. Those at the Fermi level are averaged over about 0.1 eV, so beside a steep edge they take in its tail.", "The rest of the states lies in shells that aren't named, such as most elements' outer s, or in no orbital, as between the atoms. Most metals' empty p shells aren't projected on, so their neighbours' counts and shares take in part of that weight.", "The empty d shell of Sr is projected on for the shares, and not for the counts.", "The d shell of Sr is wide enough to take in part of the neighbours' states, so its weight at the Fermi level can be too high.", "These states are calculated without spin–orbit coupling, which would split Pt 5d."], "values": {"filled_shells": {"Pt 5d": {"electrons_per_atom": 9.2, "centre_eV": -3.29, "lower_mark_eV": -4.1, "upper_mark_eV": -2.4}, "Ga 4s": {"electrons_per_atom": 1.6, "centre_eV": -5.99, "lower_mark_eV": -7.4, "upper_mark_eV": -2.2}, "Ga 4p": {"electrons_per_atom": 2.9, "centre_eV": -1.52, "lower_mark_eV": -3.7, "upper_mark_eV": -0.2}}, "states_at_the_fermi_level_per_eV_per_atom": 0.79, "mean_states_per_eV_per_atom_in_ranges_from_the_fermi_level": {"−1.5 to 0 eV": 0.59, "−0.3 to 0 eV": 0.72, "0 to 0.3 eV": 0.74, "0 to 1.5 eV": 0.71}, "shares_at_the_fermi_level_percent": {"Ga 4p": 51, "Sr 4d": 35, "Pt 5d": 6, "Ga 4s": 1, "the rest": 7}, "states_at_the_fermi_level_per_eV_per_atom_of_its_element": {"Sr 4d": 0.55, "Pt 5d": 0.29, "Ga 4s": 0.021, "Ga 4p": 1.21}}, "structure": {"cell": {"a": 12.669, "b": 4.457, "c": 13.004}, "sites": [["Sr", "4c", 0.0653, 0.25, 0.1203], ["Sr", "4c", 0.2056, 0.25, 0.8001], ["Sr", "4c", 0.3887, 0.25, 0.0525], ["Pt", "4c", 0.1227, 0.25, 0.3644], ["Ga", "4c", 0.2877, 0.25, 0.4848], ["Ga", "4c", 0.4586, 0.25, 0.8097]], "relaxed_in": "r²SCAN", "starting_structure": "a calculated one from the Alexandria database"}, "ground_state": {"method": "r²SCAN", "program": "our DFT code", "energy_above_hull_meV_per_atom": 48, "magnetic_order": "none"}, "notes_on_the_results": {"notes": ["Within 1.5 eV of the Fermi level the density of states, per eV and atom and averaged over about 0.1 eV, is highest (0.90) at +0.50 eV. Within 1.5 eV of the Fermi level it is lowest (0.35) at −1.40 eV."]}, "run_times": {"this_property": ["Our DFT code, r²SCAN single point with density of states, 2 runs (24 atoms, 72 k-points, 450-point k-mesh for the density of states): 94 s to 2.8 min each on 16 vCPUs.", "Of these, the runs added for the analysis of the shells (methods run: r²SCAN) used 25 vCPU-minutes.", "Of these, the runs added for the analysis of the Fermi level (methods run: r²SCAN) used 45 vCPU-minutes.", "A calculation may also rest on runs that weren't added for it."]}}